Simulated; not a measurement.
{"formula": "SnSe", "space_group": "Cmcm", "property": "band gap", "method": {"name": "HSE06, without phonons or spin–orbit coupling, but for the values that name the coupling", "program": "dft"}, "notes": ["HSE06's band edges were sought on its k-mesh, at points where the ground state's bands lie at or near their edges, and where its own levels pointed to a narrower gap. So a place that symmetry doesn't fix is usually taken from those bands, and is only rough.", "The change that spin–orbit coupling makes to the gap is from HSE06 made self-consistent with it.", "Coordinates of k are in the reciprocal axes of the conventional cell.", "The remaining notes are on the crystal's structure and ground state.", "A real form can lie above another if it is made at high pressure or temperature. DFT can also misrank two forms, as r²SCAN puts rutile above anatase, and hcp Co above bcc."], "caution": "The crystal's structure or ground state is in some doubt; see the notes after the results.", "structure": {"cell": {"a": 4.249, "b": 11.787, "c": 4.224}, "sites": [["Sn", "4c", 0, 0.1252, 0.25], ["Se", "4c", 0, 0.3547, 0.25]], "relaxed_in": "r²SCAN+rVV10", "starting_structure": "a calculated one from the Materials Project"}, "values": {"band_gap_eV": 0.48, "gap_type": "indirect", "valence_top_at": "near k = (0, 1, 0.33)", "conduction_bottom_at": "zone-boundary point k = (0, 1, 0)", "least_direct_gap_eV": 0.72, "least_direct_gap_at": "near k = (0, 1, 0.34)", "band_gap_with_spin_orbit_eV": 0.45, "least_direct_gap_with_spin_orbit_eV": 0.67}, "measured": ["Measured on SnSe (Pnma): band gap 0.9 eV (indirect).", "Measured on SnSe (Pnma): band gap 0.9 eV (approximate).", "Measured on SnSe (orthorhombic distorted rocksalt): band gap 0.9 eV.", "Measured on SnSe (Pnma): smallest direct gap 1.3 eV (bulk).", "Measured on SnSe (orthorhombic layered Pmcn, Pnma): smallest direct gap 1.05 eV (300 K, polarised white-light reflection/transmission)."], "ground_state": {"method": "r²SCAN+rVV10", "program": "dft", "energy_above_hull_meV_per_atom": 20, "band_gap_eV": 0.29, "band_gap_with_spin_orbit_eV": 0.26, "magnetic_order": "none"}, "notes_on_the_results": {"notes": ["The remaining notes are on the crystal's structure and ground state.", "The crystal lies 20 meV per atom above another structure of this formula, one from the Materials Project in space group Pnma."], "on_the_method": {"known_error": "In our tests on 27 semiconductors to which it gave under 1 eV, HSE06 missed the measured gap by 0.2 eV on average."}}, "run_times": {"this_property": ["HSE06 single point with band energies, 3 runs (4 atoms, 189 k-points): from 61 s (bands at 8 k-points) to 70 s (bands at 9 k-points) on 16 vCPUs (AMD EPYC), summing to 3.2 min.", "HSE06 single point (4 atoms, 36 k-points): 6 s on 16 vCPUs (AMD EPYC).", "HSE06+SOC single point (4 atoms, 36 k-points): 27 s on 16 vCPUs (AMD EPYC).", "Together these used 61 vCPU-minutes."]}}